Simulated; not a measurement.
{"material": "amorphous Hf₆₁La₂₉Al₁₀ oxide", "family": "amorphous high-κ oxides", "design": {"base": "Hf", "second": "Al", "second_percent": 10, "third": "La", "third_percent": 29, "fourth": null, "fourth_percent": 0, "nitrogen": 0}, "nominal_atomic_percent": {"Al": 3.57, "Hf": 21.75, "La": 10.34, "O": 64.35}, "method": "One cell of this glass, which learned potentials quenched from the melt and DFT then relaxed. One cell's values scatter about the glass's. Springs kept the hot anions from pairing. So fast a quench leaves more disorder than a real glass has, and the composition may really crystallise or unmix. VASP then calculated the cells in r²SCAN+rVV10 at one k-point, without spin. A cell counts as relaxed if no force is over 0.15 eV/Å. A learned potential proposes how the ions follow a strain or a field, and directions in which it slides are pinned. That can leave one cell's modulus a fifth too high. The moduli are Voigt's averages, an upper bound. Neighbours are counted within 1.32 times the cation's usual distance to its three nearest anions, and their means are over the cations. The mean bond length averages each kind of bond's median. The formation energy is from the elements' crystals and molecules, whose runs had their own cutoff and k-meshes, with no correction. The electrons' responses are plain r²SCAN's. The spectrum is of independent electrons on a finer mesh, with the empty bands raised by HSE06's shift. Tauc's line is fitted where α is 30,000 to 200,000 per cm, and no gap is given where it ends well below the cells' lowest transitions. The index is at 633 nm, from ε∞ in a finite field, with that spectrum's dispersion.", "check_against_measurements": {"summary": "Against measurements on dense films and bulk glasses of oxides and oxynitrides, this method's mean error, and its root-mean-square error in a change, were: density 1% low and 5% (45 cases); Young's modulus 18% low and 21% (29 cases); index 1% high and 3% (34 cases); dielectric constant κ 3% low and 37% (76 cases); Tauc gap 13% low and 23% (31 cases, and 1 with no value). Over amorphous materials of all sorts, they were 1% high and 2% for 50 bond lengths, and 1% high and 13% for 53 coordination numbers. No formation energy or thermal conductivity was compared.", "properties": {"density": {"bar": "met", "least_change_taken_as_resolved": "12%"}, "Young's modulus": {"bar": "missed, with an error in a change of 21% (23% among films), against a bar of 11% and 64% for predicting no change", "least_change_taken_as_resolved": "26%"}, "refractive index": {"bar": "missed, with an error in a change of 4.1% among films, against a bar of 3.5% and 19% for predicting no change", "least_change_taken_as_resolved": "7%"}, "dielectric constant κ": {"bar": "missed, with an error in a change of 37% (45% among films), against a bar of 15% and 90% for predicting no change", "least_change_taken_as_resolved": "57%"}, "Tauc gap": {"bar": "missed, with an error in a change of 23%, against a bar of 9% and 39% for predicting no change", "least_change_taken_as_resolved": "26%"}, "mean bond length": {"bar": "missed, with an error in a change of 2.7% among films, against a bar of 2% and 22% for predicting no change", "least_change_taken_as_resolved": "4%"}, "mean coordination number": {"bar": "missed, with an error in a change of 13% (15% among films), against a bar of 10% and 69% for predicting no change", "least_change_taken_as_resolved": "17%"}}}, "atoms_in_the_cell": {"Al": 4, "Hf": 22, "La": 10, "O": 65}, "density_g_per_cm3": 7.664, "youngs_modulus_gpa": 110.864, "mean_coordination": 6.278, "mean_bond_length_angstrom": 2.216, "formation_energy_ev_per_atom": -3.7, "static_dielectric_constant": 17.153, "refractive_index": 2.006, "tauc_gap_ev": 5.654, "bulk_modulus_gpa": 106.5, "shear_modulus_gpa": 41.788, "electronic_dielectric_constant": 3.916, "hse06_gap_between_levels_at_gamma_ev": 5.244, "failures": [], "structure_from_the_learned_potential": {"cubic_cell_side_angstrom": 11.206, "positions_angstrom": {"Al": [[5.246, 4.492, 6.917], [0.219, 4.836, 5.114], [10.081, 0.445, 10.08], [8.168, 0.335, 2.782]], "Hf": [[0.475, 8.296, 3.914], [3.395, 9.43, 2.891], [6.921, 9.861, 9.103], [3.674, 7.781, 8.911], [1.252, 10.238, 8.85], [9.386, 9.292, 6.513], [7.512, 4.452, 10.174], [10.13, 3.555, 0.562], [3.841, 10.284, 6.675], [4.774, 1.689, 2.121], [6.913, 1.294, 10.804], [9.631, 9.041, 0.673], [1.637, 3.988, 2.172], [0.825, 7.258, 7.472], [1.391, 2.153, 9.913], [3.822, 10.69, 11.025], [9.113, 7.012, 9.424], [7.213, 3.24, 3.08], [5.0, 2.153, 8.371], [6.895, 8.593, 3.695], [6.227, 7.928, 6.772], [2.307, 4.221, 7.721]], "La": [[6.826, 0.852, 5.767], [0.679, 0.636, 2.064], [1.564, 7.138, 0.553], [5.826, 7.78, 0.416], [9.307, 6.027, 2.498], [2.989, 2.114, 5.009], [3.35, 6.543, 5.135], [8.527, 5.363, 6.208], [4.195, 4.353, 11.073], [10.853, 1.493, 6.064]], "O": [[3.545, 9.91, 9.024], [8.456, 2.659, 10.661], [1.372, 9.86, 2.996], [11.189, 0.774, 8.707], [6.34, 5.572, 0.027], [1.996, 0.191, 10.478], [10.835, 10.178, 10.719], [1.51, 2.742, 6.627], [5.618, 1.978, 3.951], [5.842, 10.115, 10.818], [8.364, 1.725, 3.892], [1.628, 8.196, 9.209], [11.006, 9.2, 7.702], [3.813, 6.663, 10.527], [6.098, 5.932, 6.62], [2.082, 2.911, 0.369], [10.338, 9.411, 4.797], [10.115, 3.769, 5.614], [8.067, 8.444, 10.601], [8.61, 3.861, 1.785], [0.113, 5.162, 1.244], [5.681, 3.452, 1.701], [3.286, 8.957, 0.702], [9.259, 5.283, 10.754], [11.122, 2.821, 2.183], [6.077, 3.01, 9.932], [2.709, 6.327, 7.874], [8.862, 11.158, 6.649], [3.54, 0.022, 1.883], [1.595, 4.504, 4.1], [8.383, 11.171, 10.062], [3.058, 2.221, 8.811], [4.791, 1.324, 0.04], [7.6, 4.893, 4.062], [10.103, 6.711, 7.679], [4.524, 1.01, 6.703], [5.328, 8.83, 2.454], [10.818, 1.75, 11.043], [2.845, 5.388, 1.436], [6.977, 1.05, 1.646], [3.792, 4.307, 5.944], [6.265, 3.056, 6.97], [2.464, 7.602, 3.232], [10.616, 6.303, 4.409], [7.937, 7.911, 2.111], [6.239, 0.637, 8.888], [8.106, 8.493, 8.023], [6.081, 9.998, 7.038], [3.099, 2.59, 2.72], [3.788, 10.314, 4.699], [1.979, 10.811, 7.095], [9.447, 10.75, 1.877], [0.952, 1.197, 4.314], [1.05, 4.023, 9.25], [7.876, 5.515, 8.574], [4.103, 8.23, 6.893], [1.445, 7.917, 5.719], [5.742, 8.083, 8.962], [10.769, 7.988, 2.045], [5.464, 7.797, 4.84], [7.953, 7.984, 5.499], [0.982, 5.385, 6.582], [4.384, 4.285, 8.453], [7.309, 10.487, 3.926], [10.542, 7.574, 10.673]]}}, "structure_relaxed_by_dft": {"cubic_cell_side_angstrom": 11.188, "positions_angstrom": {"Al": [[5.247, 4.487, 6.923], [0.221, 4.813, 5.11], [10.064, 0.438, 10.061], [8.169, 0.334, 2.784]], "Hf": [[0.485, 8.283, 3.909], [3.4, 9.41, 2.881], [6.913, 9.859, 9.076], [3.663, 7.764, 8.896], [1.241, 10.221, 8.847], [9.371, 9.259, 6.507], [7.505, 4.435, 10.177], [10.122, 3.541, 0.559], [3.826, 10.27, 6.666], [4.778, 1.671, 2.127], [6.902, 1.279, 10.791], [9.607, 9.02, 0.668], [1.631, 3.968, 2.173], [0.817, 7.245, 7.469], [1.371, 2.15, 9.882], [3.821, 10.687, 11.002], [9.081, 6.995, 9.406], [7.207, 3.238, 3.079], [4.993, 2.154, 8.361], [6.894, 8.574, 3.678], [6.212, 7.928, 6.757], [2.299, 4.216, 7.706]], "La": [[6.81, 0.85, 5.769], [0.725, 0.628, 2.009], [1.563, 7.121, 0.572], [5.82, 7.781, 0.398], [9.299, 6.02, 2.482], [2.976, 2.117, 4.995], [3.355, 6.525, 5.147], [8.51, 5.367, 6.196], [4.19, 4.34, 11.063], [10.819, 1.466, 6.018]], "O": [[3.533, 9.902, 9.009], [8.45, 2.641, 10.657], [1.376, 9.839, 2.973], [11.173, 0.782, 8.689], [6.335, 5.564, 0.044], [1.992, 0.205, 10.475], [10.831, 10.161, 10.69], [1.482, 2.733, 6.625], [5.61, 1.966, 3.957], [5.845, 10.14, 10.798], [8.366, 1.723, 3.894], [1.631, 8.18, 9.2], [10.985, 9.177, 7.704], [3.815, 6.642, 10.506], [6.064, 5.94, 6.615], [2.048, 2.906, 0.37], [10.334, 9.404, 4.799], [10.079, 3.763, 5.607], [8.049, 8.439, 10.56], [8.59, 3.851, 1.778], [0.113, 5.154, 1.264], [5.669, 3.444, 1.711], [3.29, 8.945, 0.69], [9.256, 5.277, 10.744], [11.091, 2.803, 2.184], [6.075, 3.0, 9.925], [2.71, 6.312, 7.847], [8.839, 11.122, 6.671], [3.536, 0.018, 1.876], [1.605, 4.457, 4.116], [8.373, 11.144, 10.048], [3.053, 2.24, 8.808], [4.779, 1.336, 0.041], [7.577, 4.908, 4.043], [10.064, 6.716, 7.644], [4.498, 1.015, 6.706], [5.33, 8.816, 2.441], [10.798, 1.739, 11.017], [2.839, 5.373, 1.449], [6.966, 1.046, 1.656], [3.785, 4.284, 5.959], [6.271, 3.054, 6.958], [2.46, 7.586, 3.234], [10.62, 6.291, 4.394], [7.95, 7.928, 2.079], [6.234, 0.644, 8.865], [8.071, 8.467, 7.994], [6.051, 9.993, 7.021], [3.09, 2.567, 2.699], [3.783, 10.305, 4.685], [1.96, 10.786, 7.081], [9.443, 10.742, 1.86], [0.958, 1.181, 4.289], [1.041, 4.039, 9.248], [7.855, 5.492, 8.56], [4.092, 8.219, 6.882], [1.442, 7.912, 5.723], [5.721, 8.092, 8.954], [10.763, 7.98, 2.041], [5.443, 7.797, 4.825], [7.945, 7.957, 5.475], [0.968, 5.375, 6.58], [4.384, 4.286, 8.454], [7.301, 10.465, 3.919], [10.519, 7.564, 10.647]]}}, "run_times": ["melt and quench on the learned potential PET-MAD-S 1.6 (with VASP's single points, to correct its pressure), 6 runs (98 to 101 atoms): 5,748 to 10,222 s each on 4 vCPUs (AMD EPYC).", "r²SCAN+rVV10 relaxation in VASP, 6 runs (98 to 101 atoms): 624 to 1,621 s each on 16 vCPUs (AMD EPYC, Intel Xeon).", "r²SCAN response to a field in VASP, 4 runs (101 atoms): 3,114 to 3,673 s each on 16 vCPUs (AMD EPYC).", "r²SCAN+rVV10 force constants in VASP, 4 runs (101 atoms): 984 to 1,281 s each on 16 vCPUs (AMD EPYC).", "r²SCAN+rVV10 elastic constants in VASP, 6 runs (98 to 101 atoms): 1,661 to 3,575 s each on 16 vCPUs (AMD EPYC).", "HSE06 levels in VASP, 4 runs (101 atoms): 334 to 694 s each on 16 vCPUs (AMD EPYC).", "r²SCAN optical spectrum in VASP, 4 runs (101 atoms): 943 to 1,307 s each on 16 vCPUs (AMD EPYC)."]}